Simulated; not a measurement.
{"formula": "KNa2UBr6", "space_group": "R3", "property": "effective masses", "method": {"name": "r²SCAN+U without spin–orbit coupling or phonons, as the bare bands' conductivity masses, averaged over each edge's carriers at 300 K", "program": "The DFT code and BoltzTraP2 26.3.1"}, "notes": ["A carrier's mass is the harmonic mean over directions.", "The distance to the next band is the least at one k-point, among the states within 0.1 eV of the edge.", "A density-of-states mass is that of one band with both spins which would hold as many carriers.", "The moments are held in their order, which a real crystal may have lost at 300 K. Another order, even of nearly the same energy, can halve or double a heavy mass.", "Values are capped at 50 mₑ. A heavier mass is only rough, and the interpolation's noise can make it far too light.", "These masses can depend strongly on the U, and with the same U two codes differed by a quarter in one of our tests. Real carriers in such a crystal may hop as small polarons, which are left out.", "In reality an actinide's 5f bands are much changed by spin–orbit coupling and by correlation, which are left out, so the figures for any edge that is made of them are only a rough guide.", "Coordinates of k are in the reciprocal axes of the conventional cell.", "The remaining notes are on the crystal's structure and ground state.", "The ground state's moments on uranium are the spins alone, without the orbital moments that spin–orbit coupling brings. The real moments on uranium, and their order, may be quite different, or they may vanish.", "In our tests on UO₂, CeO₂ and CeF₃, the gap in r²SCAN+U was about 1 to 3 eV too narrow (against the measured gaps in Chen and Kaltsoyannis, J. Phys. Chem. C 126, 11426, 2022; Lukens et al., Chemical Science, 2023; and Itoh et al., Journal of Luminescence, 2009).", "With spin–orbit coupling a gap in r²SCAN+U is usually too narrow, so it needn't be nearer the real one than the gap without.", "r²SCAN+U can choose the wrong magnetic order, or give one to a crystal that really has none."], "caution": "Some of these results are doubtful; see the notes after them.", "structure": {"cell": {"a": 7.606, "c": 20.628}, "sites": [["K", "3a", 0, 0, 0], ["Na", "3a", 0, 0, 0.1988], ["Na", "3a", 0, 0, 0.7102], ["U", "3a", 0, 0, 0.5154], ["Br", "9b", 0.0094, 0.3473, 0.7783], ["Br", "9b", 0.0661, 0.7138, 0.2745]], "relaxed_in": "r²SCAN+U (U = 1 eV on uranium)", "starting_structure": "a calculated one from the Alexandria database"}, "values": {"electron_mass_mₑ": "over 50", "electron_masses_by_direction_mₑ": {"in the ab plane": "over 50", "along c": "over 50"}, "electron_density_of_states_mass_mₑ": 12, "effective_density_of_conduction_states_at_300_K_per_cm3": 9.9e+20, "conduction_bottom_at": "Γ", "distance_to_the_next_conduction_band_of_its_spin_eV": 0.01, "distance_to_the_conduction_bottom_of_the_other_spin_eV": 0.22, "hole_mass_mₑ": "over 50", "hole_masses_by_direction_mₑ": {"in the ab plane": "over 50", "along c": "over 50"}, "hole_density_of_states_mass_mₑ": 33, "effective_density_of_valence_states_at_300_K_per_cm3": 4.7e+21, "valence_top_at": "near k = (0.35, −0.24, 0.42)", "distance_to_the_next_valence_band_of_its_spin_eV": 0.0, "distance_to_the_valence_top_of_the_other_spin_eV": 2.44}, "ground_state": {"method": "r²SCAN+U", "program": "dft", "energy_above_hull_meV_per_atom": 30, "magnetic_order": "ferromagnetic", "kind_of_order_is_decided_in_this_method": false}, "notes_on_the_results": {"notes": ["Electrons, whose edge lies at Γ: 120 mₑ in the ab plane and 54 along c, with a harmonic mean of 86. Their density-of-states mass, that of one band with both spins which would hold as many carriers as all their valleys do, is 11.6 mₑ. At the edge's own wavevector, the next band of its spin lies 0.10 eV higher. Among the states within 0.1 eV of the edge, that vertical distance falls to about 0.01 eV. The other spin's edge lies about 0.22 eV higher.", "The valence band comes within 0.02 eV of its top at Γ too.", "Holes, whose edge lies at a point near k = (0.35, −0.24, 0.42): 390 mₑ in the ab plane and 240 along c, with a harmonic mean of 320. Their band comes within 0.02 eV of that edge at Γ, where the gap counts as direct. Their density-of-states mass, that of one band with both spins which would hold as many carriers as all their valleys do, is 32.6 mₑ. At the edge's own wavevector, the next band of its spin lies 0.02 eV lower. Among the states within 0.1 eV of the edge, that vertical distance falls to zero. The other spin's edge lies about 2.44 eV lower.", "A check of the slopes at some points suggests that the interpolation makes the holes about 10% too heavy.", "The remaining notes are on the crystal's structure and ground state.", "The magnetic order is undecided, since the lowest states are too close to rank with confidence. The spins lie 7.6 Å or more apart and hardly couple, so they would be paramagnetic at all but the lowest temperatures."], "on_the_method": {"known_error": "We have no test on magnets or on bands as narrow as its electrons' and holes', whose masses depend strongly on the functional and the U, and whose real carriers often hop as small polarons."}}, "run_times": {"this_property": ["r²SCAN+U single point with band energies, 6 runs (10 atoms, 128 k-points, spin-polarised): from 12 s (bands at 1 k-point) to 54 s (bands at 320 k-points) on 16 vCPUs, summing to 3.7 min.", "BoltzTraP2, band interpolation and Boltzmann transport (10 atoms, 11 bands, 53 irreducible k-points): 5 s on 4 vCPUs (Intel Xeon).", "Together these used 60 vCPU-minutes."]}}